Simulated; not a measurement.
{"material": "amorphous Sn₀.₆Hf₀.₄O₂ on 4H-SiC", "family": "amorphous insulators on GaN and silicon carbide", "design": {"channel": "4H-SiC", "host": "Sn", "guest": "Hf", "share": 0.4, "nitrogen": 0}, "what": "one periodic stack of amorphous Sn₀.₆Hf₀.₄O₂ and 4H-SiC(0001), with two interfaces", "formula": "Hf13Sn20C120H24O78Si120", "method": "Quenched from the melt with the learned potential PET-MAD, and partly relaxed in r²SCAN with the channel's inner planes held. The barriers use this stack's line-up, HSE06 edges for the channel, and dielectric-dependent PBE0 edges for the vibrating glass. The channel is two mirrored halves, whose backs are capped with hydrogen and face each other across a gap.", "check_against_measurements": {"summary": "Barriers for holes were compared with 18 photoemission values from three groups, mostly of simple oxides on GaN. A change of insulator within one group's values was 0.63 eV off, against 1.03 eV for predicting no change, but among the metal oxides alone it was hardly better than predicting no change. Barriers for electrons failed the same check (1.6 eV off, no better than no change), and oxynitrides, the interface's own dipole and the other properties are unchecked.", "properties": {"barrier for holes": {"bar": "missed, with an error in a change of 0.63 eV, where 0.5 was allowed and predicting no change gives 1.03", "least_change_taken_as_resolved": "0.65 eV"}}, "failed": {"barrier for electrons": "an error in a change of 1.63 eV, against a bar of 0.50 and 1.60 for predicting no change"}}, "known_limit": "Against 12 measured cases on GaN and SiC, ten of this method's conduction edges were within about 0.8 eV, as often high as low. MgO's was about 3 eV too low, and that of an oxide of Al and Ti 1.5 eV too high. So a change in the barrier for electrons between insulators was no better than predicting none.", "caveats": ["By our own rule, a cell is partly crystallised if its cations' strongest Bragg peak is over half a perfect crystal's. Glassy ones have 0.15 to 0.4 of it, and some lie between.", "The hybrid's gaps of these glasses can miss those of real films by about 2 eV either way. Silica's is 9.9 eV against a measured 8.9 (Afanas'ev and Stesmans, 2000), and MgO's barriers on GaN are 2.3 eV for holes and 0.1 for electrons, against a measured 1.2 and 2.8 (Supardan and colleagues, 2019)."], "quench_ps": 13.8, "partly_crystallised": false, "strongest_bragg_peak_of_the_cations": 0.268, "barriers_ev": {"electrons": -1.138, "holes": 2.155}, "r2scan_gap_at_one_k_point_ev": 1.606, "largest_force_left_ev_angstrom": 0.089, "structure_from_learned_potential": {"lattice_angstrom": [[9.228, 5.328, 0.0], [-9.228, 5.328, 0.0], [0.0, 0.0, 44.848]], "sites_fractional": [["Si", 0.9965, 0.496, 0.6102], ["Si", 0.1648, 0.8318, 0.6109], ["Si", 0.0016, 0.0009, 0.612], ["Si", 0.1642, 0.3307, 0.6123], ["Si", 0.3323, 0.6662, 0.6107], ["Si", 0.3335, 0.17, 0.6134], ["Si", 0.497, 0.4986, 0.6093], ["Si", 0.6677, 0.8362, 0.6115], ["Si", 0.501, 0.9994, 0.6122], ["Si", 0.6612, 0.3305, 0.611], ["Si", 0.8332, 0.6691, 0.6106], ["Si", 0.833, 0.166, 0.6116], ["C", 0.1651, 0.6662, 0.5966], ["C", 0.3334, 0.0013, 0.599], ["C", 0.1673, 0.166, 0.5978], ["C", 0.3297, 0.4985, 0.5969], ["C", 0.5004, 0.8336, 0.5973], ["C", 0.4962, 0.3313, 0.5965], ["C", 0.6664, 0.6686, 0.5968], ["C", 0.8348, 1.0, 0.5974], ["C", 0.6659, 0.1653, 0.5971], ["C", 0.8302, 0.4998, 0.5975], ["C", 0.0003, 0.8343, 0.597], ["C", 0.9986, 0.3308, 0.5969], ["Si", 0.1664, 0.6667, 0.5549], ["Si", 0.3336, 0.0007, 0.5558], ["Si", 0.167, 0.1666, 0.5555], ["Si", 0.3321, 0.4994, 0.555], ["Si", 0.5003, 0.8336, 0.5552], ["Si", 0.4987, 0.3322, 0.5549], ["Si", 0.6668, 0.6674, 0.5549], ["Si", 0.8337, 0.0, 0.5553], ["Si", 0.6666, 0.1662, 0.5553], ["Si", 0.8325, 0.4999, 0.5552], ["Si", 0.0001, 0.8337, 0.555], ["Si", 0.9998, 0.3326, 0.5551], ["C", 0.1667, 0.5, 0.541], ["C", 0.3333, 0.8333, 0.541], ["C", 0.1667, 1.0, 0.541], ["C", 0.3333, 0.3333, 0.541], ["C", 0.5, 0.6667, 0.541], ["C", 0.5, 0.1667, 0.541], ["C", 0.6667, 0.5, 0.541], ["C", 0.8333, 0.8333, 0.541], ["C", 0.6667, 1.0, 0.541], ["C", 0.8333, 0.3333, 0.541], ["C", 0.0, 0.6667, 0.541], ["C", 0.0, 0.1667, 0.541], ["Si", 0.1667, 0.5, 0.4988], ["Si", 0.3333, 0.8333, 0.4988], ["Si", 0.1667, 1.0, 0.4988], ["Si", 0.3333, 0.3333, 0.4988], ["Si", 0.5, 0.6667, 0.4988], ["Si", 0.5, 0.1667, 0.4988], ["Si", 0.6667, 0.5, 0.4988], ["Si", 0.8333, 0.8333, 0.4988], ["Si", 0.6667, 1.0, 0.4988], ["Si", 0.8333, 0.3333, 0.4988], ["Si", 0.0, 0.6667, 0.4988], ["Si", 0.0, 0.1667, 0.4988], ["C", 0.1667, 0.6667, 0.4847], ["C", 0.3333, 0.0, 0.4847], ["C", 0.1667, 0.1667, 0.4847], ["C", 0.3333, 0.5, 0.4847], ["C", 0.5, 0.8333, 0.4847], ["C", 0.5, 0.3333, 0.4847], ["C", 0.6667, 0.6667, 0.4847], ["C", 0.8333, 0.0, 0.4847], ["C", 0.6667, 0.1667, 0.4847], ["C", 0.8333, 0.5, 0.4847], ["C", 0.0, 0.8333, 0.4847], ["C", 0.0, 0.3333, 0.4847], ["Si", 0.1667, 0.6667, 0.4426], ["Si", 0.3333, 0.0, 0.4426], ["Si", 0.1667, 0.1667, 0.4426], ["Si", 0.3333, 0.5, 0.4426], ["Si", 0.5, 0.8333, 0.4426], ["Si", 0.5, 0.3333, 0.4426], ["Si", 0.6667, 0.6667, 0.4426], ["Si", 0.8333, 0.0, 0.4426], ["Si", 0.6667, 0.1667, 0.4426], ["Si", 0.8333, 0.5, 0.4426], ["Si", 0.0, 0.8333, 0.4426], ["Si", 0.0, 0.3333, 0.4426], ["C", 1.0, 0.5, 0.4287], ["C", 0.1667, 0.8333, 0.4287], ["C", 0.0, 0.0, 0.4287], ["C", 0.1667, 0.3333, 0.4287], ["C", 0.3333, 0.6667, 0.4287], ["C", 0.3333, 0.1667, 0.4287], ["C", 0.5, 0.5, 0.4287], ["C", 0.6667, 0.8333, 0.4287], ["C", 0.5, 1.0, 0.4287], ["C", 0.6667, 0.3333, 0.4287], ["C", 0.8333, 0.6667, 0.4287], ["C", 0.8333, 0.1667, 0.4287], ["Si", 1.0, 0.5, 0.3865], ["Si", 0.1667, 0.8333, 0.3865], ["Si", 0.0, 0.0, 0.3865], ["Si", 0.1667, 0.3333, 0.3865], ["Si", 0.3333, 0.6667, 0.3865], ["Si", 0.3333, 0.1667, 0.3865], ["Si", 0.5, 0.5, 0.3865], ["Si", 0.6667, 0.8333, 0.3865], ["Si", 0.5, 1.0, 0.3865], ["Si", 0.6667, 0.3333, 0.3865], ["Si", 0.8333, 0.6667, 0.3865], ["Si", 0.8333, 0.1667, 0.3865], ["C", 0.1667, 0.6667, 0.3724], ["C", 0.3333, 0.0, 0.3724], ["C", 0.1667, 0.1667, 0.3724], ["C", 0.3333, 0.5, 0.3724], ["C", 0.5, 0.8333, 0.3724], ["C", 0.5, 0.3333, 0.3724], ["C", 0.6667, 0.6667, 0.3724], ["C", 0.8333, 0.0, 0.3724], ["C", 0.6667, 0.1667, 0.3724], ["C", 0.8333, 0.5, 0.3724], ["C", 0.0, 0.8333, 0.3724], ["C", 0.0, 0.3333, 0.3724], ["H", 0.1667, 0.6667, 0.3486], ["H", 0.3333, 0.0, 0.3486], ["H", 0.1667, 0.1667, 0.3486], ["H", 0.3333, 0.5, 0.3486], ["H", 0.5, 0.8333, 0.3486], ["H", 0.5, 0.3333, 0.3486], ["H", 0.6667, 0.6667, 0.3486], ["H", 0.8333, 0.0, 0.3486], ["H", 0.6667, 0.1667, 0.3486], ["H", 0.8333, 0.5, 0.3486], ["H", 0.0, 0.8333, 0.3486], ["H", 0.0, 0.3333, 0.3486], ["Si", 0.9966, 0.5026, 0.9994], ["Si", 0.1614, 0.835, 0.0006], ["Si", 0.0012, 0.0033, 0.9996], ["Si", 0.1625, 0.3338, 0.9992], ["Si", 0.3292, 0.6699, 0.9991], ["Si", 0.3355, 0.1738, 0.0007], ["Si", 0.4996, 0.507, 0.0009], ["Si", 0.6664, 0.8396, 0.9984], ["Si", 0.4978, 0.0009, 0.999], ["Si", 0.6651, 0.336, 0.9999], ["Si", 0.8322, 0.6694, 0.0004], ["Si", 0.8322, 0.1681, 0.0006], ["C", 0.1631, 0.668, 0.014], ["C", 0.3324, 0.0031, 0.0133], ["C", 0.1673, 0.1706, 0.014], ["C", 0.3292, 0.5024, 0.0131], ["C", 0.4979, 0.8351, 0.0135], ["C", 0.501, 0.3386, 0.0145], ["C", 0.6669, 0.6731, 0.0138], ["C", 0.8337, 0.0027, 0.0138], ["C", 0.6641, 0.1676, 0.0134], ["C", 0.8314, 0.5013, 0.0142], ["C", 0.9977, 0.8361, 0.0145], ["C", 0.9982, 0.3362, 0.0137], ["Si", 0.1659, 0.6666, 0.056], ["Si", 0.3334, 0.0004, 0.0558], ["Si", 0.1667, 0.1674, 0.056], ["Si", 0.3322, 0.5004, 0.0557], ["Si", 0.4997, 0.8335, 0.0556], ["Si", 0.5004, 0.3343, 0.0563], ["Si", 0.6669, 0.6683, 0.0558], ["Si", 0.8333, 0.0001, 0.0558], ["Si", 0.666, 0.1665, 0.0558], ["Si", 0.8331, 0.5001, 0.056], ["Si", 0.9995, 0.8338, 0.0562], ["Si", 0.9999, 0.334, 0.0559], ["C", 0.1667, 0.5, 0.0701], ["C", 0.3333, 0.8333, 0.0701], ["C", 0.1667, 1.0, 0.0701], ["C", 0.3333, 0.3333, 0.0701], ["C", 0.5, 0.6667, 0.0701], ["C", 0.5, 0.1667, 0.0701], ["C", 0.6667, 0.5, 0.0701], ["C", 0.8333, 0.8333, 0.0701], ["C", 0.6667, 1.0, 0.0701], ["C", 0.8333, 0.3333, 0.0701], ["C", 0.0, 0.6667, 0.0701], ["C", 0.0, 0.1667, 0.0701], ["Si", 0.1667, 0.5, 0.1123], ["Si", 0.3333, 0.8333, 0.1123], ["Si", 0.1667, 1.0, 0.1123], ["Si", 0.3333, 0.3333, 0.1123], ["Si", 0.5, 0.6667, 0.1123], ["Si", 0.5, 0.1667, 0.1123], ["Si", 0.6667, 0.5, 0.1123], ["Si", 0.8333, 0.8333, 0.1123], ["Si", 0.6667, 1.0, 0.1123], ["Si", 0.8333, 0.3333, 0.1123], ["Si", 0.0, 0.6667, 0.1123], ["Si", 0.0, 0.1667, 0.1123], ["C", 0.1667, 0.6667, 0.1263], ["C", 0.3333, 0.0, 0.1263], ["C", 0.1667, 0.1667, 0.1263], ["C", 0.3333, 0.5, 0.1263], ["C", 0.5, 0.8333, 0.1263], ["C", 0.5, 0.3333, 0.1263], ["C", 0.6667, 0.6667, 0.1263], ["C", 0.8333, 0.0, 0.1263], ["C", 0.6667, 0.1667, 0.1263], ["C", 0.8333, 0.5, 0.1263], ["C", 0.0, 0.8333, 0.1263], ["C", 0.0, 0.3333, 0.1263], ["Si", 0.1667, 0.6667, 0.1684], ["Si", 0.3333, 0.0, 0.1684], ["Si", 0.1667, 0.1667, 0.1684], ["Si", 0.3333, 0.5, 0.1684], ["Si", 0.5, 0.8333, 0.1684], ["Si", 0.5, 0.3333, 0.1684], ["Si", 0.6667, 0.6667, 0.1684], ["Si", 0.8333, 0.0, 0.1684], ["Si", 0.6667, 0.1667, 0.1684], ["Si", 0.8333, 0.5, 0.1684], ["Si", 0.0, 0.8333, 0.1684], ["Si", 0.0, 0.3333, 0.1684], ["C", 1.0, 0.5, 0.1823], ["C", 0.1667, 0.8333, 0.1823], ["C", 0.0, 0.0, 0.1823], ["C", 0.1667, 0.3333, 0.1823], ["C", 0.3333, 0.6667, 0.1823], ["C", 0.3333, 0.1667, 0.1823], ["C", 0.5, 0.5, 0.1823], ["C", 0.6667, 0.8333, 0.1823], ["C", 0.5, 1.0, 0.1823], ["C", 0.6667, 0.3333, 0.1823], ["C", 0.8333, 0.6667, 0.1823], ["C", 0.8333, 0.1667, 0.1823], ["Si", 1.0, 0.5, 0.2246], ["Si", 0.1667, 0.8333, 0.2246], ["Si", 0.0, 0.0, 0.2246], ["Si", 0.1667, 0.3333, 0.2246], ["Si", 0.3333, 0.6667, 0.2246], ["Si", 0.3333, 0.1667, 0.2246], ["Si", 0.5, 0.5, 0.2246], ["Si", 0.6667, 0.8333, 0.2246], ["Si", 0.5, 1.0, 0.2246], ["Si", 0.6667, 0.3333, 0.2246], ["Si", 0.8333, 0.6667, 0.2246], ["Si", 0.8333, 0.1667, 0.2246], ["C", 0.1667, 0.6667, 0.2386], ["C", 0.3333, 0.0, 0.2386], ["C", 0.1667, 0.1667, 0.2386], ["C", 0.3333, 0.5, 0.2386], ["C", 0.5, 0.8333, 0.2386], ["C", 0.5, 0.3333, 0.2386], ["C", 0.6667, 0.6667, 0.2386], ["C", 0.8333, 0.0, 0.2386], ["C", 0.6667, 0.1667, 0.2386], ["C", 0.8333, 0.5, 0.2386], ["C", 0.0, 0.8333, 0.2386], ["C", 0.0, 0.3333, 0.2386], ["H", 0.1667, 0.6667, 0.2625], ["H", 0.3333, 0.0, 0.2625], ["H", 0.1667, 0.1667, 0.2625], ["H", 0.3333, 0.5, 0.2625], ["H", 0.5, 0.8333, 0.2625], ["H", 0.5, 0.3333, 0.2625], ["H", 0.6667, 0.6667, 0.2625], ["H", 0.8333, 0.0, 0.2625], ["H", 0.6667, 0.1667, 0.2625], ["H", 0.8333, 0.5, 0.2625], ["H", 0.0, 0.8333, 0.2625], ["H", 0.0, 0.3333, 0.2625], ["O", 0.2005, 0.0171, 0.9136], ["O", 0.8251, 0.6847, 0.8347], ["O", 0.6471, 0.3215, 0.6464], ["O", 0.0147, 0.0011, 0.6488], ["Sn", 0.17, 0.1582, 0.9376], ["O", 0.5009, 0.5024, 0.6451], ["O", 0.4141, 0.5436, 0.8052], ["O", 0.2218, 0.4305, 0.7525], ["Sn", 0.5336, 0.3866, 0.9398], ["Sn", 0.6718, 0.0306, 0.6743], ["Sn", 0.5248, 0.8216, 0.8711], ["O", 0.8689, 0.2082, 0.769], ["O", 0.2053, 0.1543, 0.7604], ["Hf", 0.6946, 0.8255, 0.7403], ["Sn", 0.2488, 0.5819, 0.8105], ["O", 0.726, 0.9311, 0.8944], ["O", 0.9714, 0.9973, 0.8572], ["O", 0.9955, 0.4913, 0.6461], ["Sn", 0.087, 0.5478, 0.8759], ["O", 0.2502, 0.3131, 0.855], ["O", 0.7057, 0.002, 0.7172], ["O", 0.6686, 0.8546, 0.9622], ["O", 0.1709, 0.4727, 0.908], ["O", 0.1382, 0.7238, 0.9054], ["Hf", 0.0823, 0.9288, 0.755], ["O", 0.434, 0.2212, 0.8068], ["O", 0.9223, 0.4617, 0.9068], ["O", 0.3187, 0.6806, 0.9628], ["O", 0.7874, 0.1846, 0.9098], ["O", 0.4925, 0.9923, 0.9618], ["O", 0.9885, 0.4967, 0.9623], ["O", 0.923, 0.6708, 0.7574], ["Sn", 0.3291, 0.4599, 0.8868], ["O", 0.1595, 0.321, 0.6481], ["O", 0.1106, 0.0033, 0.7034], ["O", 0.2782, 0.9792, 0.7813], ["O", 0.5028, 0.9963, 0.6489], ["O", 0.1415, 0.3175, 0.9623], ["O", 0.2154, 0.934, 0.8488], ["Sn", 0.3762, 0.5458, 0.7244], ["O", 0.3509, 0.3724, 0.6996], ["O", 0.0347, 0.224, 0.7094], ["Hf", 0.3799, 0.9966, 0.8241], ["Hf", 0.8263, 0.8816, 0.8182], ["O", 0.652, 0.1891, 0.6964], ["O", 0.9055, 0.747, 0.8944], ["O", 0.1474, 0.6382, 0.777], ["Sn", 0.1558, 0.641, 0.6689], ["O", 0.1509, 0.8176, 0.6481], ["O", 0.8704, 0.4223, 0.731], ["O", 0.825, 0.0852, 0.8298], ["Sn", 0.0814, 0.9229, 0.8791], ["O", 0.1581, 0.8317, 0.9643], ["O", 0.8088, 0.7554, 0.7059], ["Hf", 0.7341, 0.5329, 0.7333], ["O", 0.355, 0.3266, 0.9153], ["O", 0.6708, 0.8411, 0.6488], ["O", 0.0082, 0.6642, 0.6945], ["Sn", 0.9036, 0.2913, 0.8136], ["O", 0.3285, 0.6703, 0.6469], ["Hf", 0.6944, 0.6334, 0.8726], ["Sn", 0.0611, 0.603, 0.7352], ["O", 0.5343, 0.7032, 0.6994], ["O", 0.5535, 0.4476, 0.8562], ["O", 0.963, 0.3328, 0.8589], ["O", 0.6444, 0.4733, 0.6932], ["O", 0.8295, 0.4244, 0.8038], ["O", 0.3682, 0.8117, 0.8065], ["Sn", 0.6683, 0.9988, 0.9338], ["O", 0.5003, 0.5152, 0.9649], ["O", 0.654, 0.774, 0.8461], ["O", 0.4713, 0.8832, 0.9102], ["O", 0.8393, 0.6656, 0.9645], ["O", 0.3344, 0.1801, 0.6512], ["Sn", 0.9949, 0.8355, 0.6773], ["O", 0.4581, 0.7452, 0.7485], ["O", 0.7051, 0.8473, 0.7839], ["O", 0.5176, 0.9855, 0.8513], ["Hf", 0.7208, 0.2073, 0.7393], ["O", 0.2089, 0.589, 0.7077], ["Sn", 0.1703, 0.202, 0.6817], ["O", 0.66, 0.3359, 0.9632], ["Hf", 0.6413, 0.6478, 0.6725], ["O", 0.9269, 0.979, 0.7497], ["O", 0.834, 0.6917, 0.6475], ["O", 0.3468, 0.1953, 0.9639], ["Hf", 0.2978, 0.8168, 0.9369], ["O", 0.0143, 0.0096, 0.9636], ["Hf", 0.0601, 0.2259, 0.7517], ["Sn", 0.4046, 0.3758, 0.8247], ["O", 0.8325, 0.1569, 0.6477], ["O", 0.0849, 0.6215, 0.8346], ["Hf", 0.3613, 0.8502, 0.7618], ["O", 0.9957, 0.8593, 0.7975], ["O", 0.8299, 0.1701, 0.9638], ["O", 0.3069, 0.6226, 0.8586], ["O", 0.1968, 0.8268, 0.7352], ["Hf", 0.9131, 0.622, 0.9283], ["Sn", 0.886, 0.1208, 0.8751], ["Sn", 0.5134, 0.2623, 0.6812], ["O", 0.6955, 0.5179, 0.9125], ["Hf", 0.9746, 0.3306, 0.9329], ["O", 0.3922, 0.148, 0.7155], ["Sn", 0.4119, 0.1805, 0.7596], ["Sn", 0.9468, 0.6433, 0.8053], ["O", 0.5317, 0.0622, 0.7615], ["O", 0.621, 0.3345, 0.7519], ["O", 0.03, 0.1838, 0.9107], ["O", 0.5177, 0.6404, 0.8937], ["O", 0.5976, 0.5951, 0.7461], ["O", 0.1086, 0.3683, 0.8043]]}, "structure_after_r2scan": {"lattice_angstrom": [[9.228, 5.328, 0.0], [-9.228, 5.328, 0.0], [0.0, 0.0, 44.848]], "sites_fractional": [["Si", 0.9966, 0.4933, 0.6098], ["Si", 0.1659, 0.8298, 0.6107], ["Si", 0.0029, 0.9996, 0.6118], ["Si", 0.1656, 0.3297, 0.6121], ["Si", 0.3337, 0.6648, 0.6106], ["Si", 0.3349, 0.1676, 0.613], ["Si", 0.4973, 0.4963, 0.6094], ["Si", 0.6681, 0.8335, 0.6116], ["Si", 0.5026, 0.9981, 0.6124], ["Si", 0.6627, 0.3289, 0.6109], ["Si", 0.8352, 0.6669, 0.6101], ["Si", 0.8343, 0.1644, 0.6114], ["C", 0.1658, 0.6643, 0.5967], ["C", 0.3344, 0.9992, 0.5992], ["C", 0.1683, 0.1646, 0.5979], ["C", 0.3311, 0.4975, 0.5969], ["C", 0.5015, 0.8322, 0.5975], ["C", 0.4976, 0.3299, 0.5966], ["C", 0.6672, 0.6663, 0.5972], ["C", 0.8354, 0.9978, 0.5977], ["C", 0.6671, 0.1641, 0.5972], ["C", 0.8311, 0.4978, 0.5973], ["C", 0.0017, 0.8332, 0.5971], ["C", 0.9997, 0.3293, 0.5969], ["Si", 0.1665, 0.6663, 0.5548], ["Si", 0.3339, 0.0003, 0.5557], ["Si", 0.1672, 0.1664, 0.5554], ["Si", 0.3323, 0.4992, 0.555], ["Si", 0.5006, 0.8334, 0.5552], ["Si", 0.4988, 0.332, 0.5549], ["Si", 0.6668, 0.6671, 0.5549], ["Si", 0.8338, 0.9995, 0.5553], ["Si", 0.6667, 0.166, 0.5552], ["Si", 0.8325, 0.4994, 0.555], ["Si", 0.0004, 0.8336, 0.5549], ["Si", 0.9999, 0.3322, 0.555], ["C", 0.1667, 0.5, 0.541], ["C", 0.3333, 0.8333, 0.541], ["C", 0.1667, 1.0, 0.541], ["C", 0.3333, 0.3333, 0.541], ["C", 0.5, 0.6667, 0.541], ["C", 0.5, 0.1667, 0.541], ["C", 0.6667, 0.5, 0.541], ["C", 0.8333, 0.8333, 0.541], ["C", 0.6667, 1.0, 0.541], ["C", 0.8333, 0.3333, 0.541], ["C", 0.0, 0.6667, 0.541], ["C", 0.0, 0.1667, 0.541], ["Si", 0.1667, 0.5, 0.4988], ["Si", 0.3333, 0.8333, 0.4988], ["Si", 0.1667, 1.0, 0.4988], ["Si", 0.3333, 0.3333, 0.4988], ["Si", 0.5, 0.6667, 0.4988], ["Si", 0.5, 0.1667, 0.4988], ["Si", 0.6667, 0.5, 0.4988], ["Si", 0.8333, 0.8333, 0.4988], ["Si", 0.6667, 1.0, 0.4988], ["Si", 0.8333, 0.3333, 0.4988], ["Si", 0.0, 0.6667, 0.4988], ["Si", 0.0, 0.1667, 0.4988], ["C", 0.1667, 0.6667, 0.4847], ["C", 0.3333, 0.0, 0.4847], ["C", 0.1667, 0.1667, 0.4847], ["C", 0.3333, 0.5, 0.4847], ["C", 0.5, 0.8333, 0.4847], ["C", 0.5, 0.3333, 0.4847], ["C", 0.6667, 0.6667, 0.4847], ["C", 0.8333, 0.0, 0.4847], ["C", 0.6667, 0.1667, 0.4847], ["C", 0.8333, 0.5, 0.4847], ["C", 0.0, 0.8333, 0.4847], ["C", 0.0, 0.3333, 0.4847], ["Si", 0.1667, 0.6667, 0.4426], ["Si", 0.3333, 0.0, 0.4426], ["Si", 0.1667, 0.1667, 0.4426], ["Si", 0.3333, 0.5, 0.4426], ["Si", 0.5, 0.8333, 0.4426], ["Si", 0.5, 0.3333, 0.4426], ["Si", 0.6667, 0.6667, 0.4426], ["Si", 0.8333, 0.0, 0.4426], ["Si", 0.6667, 0.1667, 0.4426], ["Si", 0.8333, 0.5, 0.4426], ["Si", 0.0, 0.8333, 0.4426], ["Si", 0.0, 0.3333, 0.4426], ["C", 1.0, 0.5, 0.4287], ["C", 0.1667, 0.8333, 0.4287], ["C", 0.0, 0.0, 0.4287], ["C", 0.1667, 0.3333, 0.4287], ["C", 0.3333, 0.6667, 0.4287], ["C", 0.3333, 0.1667, 0.4287], ["C", 0.5, 0.5, 0.4287], ["C", 0.6667, 0.8333, 0.4287], ["C", 0.5, 1.0, 0.4287], ["C", 0.6667, 0.3333, 0.4287], ["C", 0.8333, 0.6667, 0.4287], ["C", 0.8333, 0.1667, 0.4287], ["Si", 1.0, 0.5, 0.3865], ["Si", 0.1667, 0.8333, 0.3865], ["Si", 0.0, 0.0, 0.3865], ["Si", 0.1667, 0.3333, 0.3865], ["Si", 0.3333, 0.6667, 0.3865], ["Si", 0.3333, 0.1667, 0.3865], ["Si", 0.5, 0.5, 0.3865], ["Si", 0.6667, 0.8333, 0.3865], ["Si", 0.5, 1.0, 0.3865], ["Si", 0.6667, 0.3333, 0.3865], ["Si", 0.8333, 0.6667, 0.3865], ["Si", 0.8333, 0.1667, 0.3865], ["C", 0.1667, 0.6667, 0.3724], ["C", 0.3333, 0.0, 0.3724], ["C", 0.1667, 0.1667, 0.3724], ["C", 0.3333, 0.5, 0.3724], ["C", 0.5, 0.8333, 0.3724], ["C", 0.5, 0.3333, 0.3724], ["C", 0.6667, 0.6667, 0.3724], ["C", 0.8333, 0.0, 0.3724], ["C", 0.6667, 0.1667, 0.3724], ["C", 0.8333, 0.5, 0.3724], ["C", 0.0, 0.8333, 0.3724], ["C", 0.0, 0.3333, 0.3724], ["H", 0.1667, 0.6667, 0.3486], ["H", 0.3333, 0.0, 0.3486], ["H", 0.1667, 0.1667, 0.3486], ["H", 0.3333, 0.5, 0.3486], ["H", 0.5, 0.8333, 0.3486], ["H", 0.5, 0.3333, 0.3486], ["H", 0.6667, 0.6667, 0.3486], ["H", 0.8333, 0.0, 0.3486], ["H", 0.6667, 0.1667, 0.3486], ["H", 0.8333, 0.5, 0.3486], ["H", 0.0, 0.8333, 0.3486], ["H", 0.0, 0.3333, 0.3486], ["Si", 0.9972, 0.5006, 0.9996], ["Si", 0.1623, 0.833, 0.0004], ["Si", 0.0019, 0.0014, 0.9997], ["Si", 0.1641, 0.3323, 0.9992], ["Si", 0.3302, 0.6696, 0.9989], ["Si", 0.3365, 0.1717, 0.0013], ["Si", 0.5003, 0.5059, 0.0007], ["Si", 0.6676, 0.838, 0.9987], ["Si", 0.4991, 0.0002, 0.9989], ["Si", 0.6669, 0.3352, 0.0003], ["Si", 0.8327, 0.6681, 0.0008], ["Si", 0.8333, 0.1668, 0.0006], ["C", 0.1638, 0.6665, 0.0138], ["C", 0.3331, 0.0015, 0.0132], ["C", 0.168, 0.1689, 0.014], ["C", 0.3302, 0.5018, 0.0128], ["C", 0.499, 0.8344, 0.0132], ["C", 0.5019, 0.3376, 0.0145], ["C", 0.6672, 0.6715, 0.0138], ["C", 0.8347, 0.0016, 0.0138], ["C", 0.6654, 0.1667, 0.0132], ["C", 0.8325, 0.5004, 0.0143], ["C", 0.9987, 0.8347, 0.0144], ["C", 0.9995, 0.3349, 0.0135], ["Si", 0.1659, 0.6662, 0.0559], ["Si", 0.3334, 0.9999, 0.0559], ["Si", 0.1668, 0.1671, 0.0561], ["Si", 0.3323, 0.5004, 0.0556], ["Si", 0.4998, 0.8334, 0.0556], ["Si", 0.5006, 0.3342, 0.0564], ["Si", 0.6669, 0.668, 0.0559], ["Si", 0.8335, 0.9998, 0.0559], ["Si", 0.6661, 0.1662, 0.0559], ["Si", 0.8333, 0.4999, 0.0562], ["Si", 0.9996, 0.8335, 0.0562], ["Si", 0.0001, 0.3337, 0.0559], ["C", 0.1667, 0.5, 0.0701], ["C", 0.3333, 0.8333, 0.0701], ["C", 0.1667, 1.0, 0.0701], ["C", 0.3333, 0.3333, 0.0701], ["C", 0.5, 0.6667, 0.0701], ["C", 0.5, 0.1667, 0.0701], ["C", 0.6667, 0.5, 0.0701], ["C", 0.8333, 0.8333, 0.0701], ["C", 0.6667, 1.0, 0.0701], ["C", 0.8333, 0.3333, 0.0701], ["C", 0.0, 0.6667, 0.0701], ["C", 0.0, 0.1667, 0.0701], ["Si", 0.1667, 0.5, 0.1123], ["Si", 0.3333, 0.8333, 0.1123], ["Si", 0.1667, 1.0, 0.1123], ["Si", 0.3333, 0.3333, 0.1123], ["Si", 0.5, 0.6667, 0.1123], ["Si", 0.5, 0.1667, 0.1123], ["Si", 0.6667, 0.5, 0.1123], ["Si", 0.8333, 0.8333, 0.1123], ["Si", 0.6667, 1.0, 0.1123], ["Si", 0.8333, 0.3333, 0.1123], ["Si", 0.0, 0.6667, 0.1123], ["Si", 0.0, 0.1667, 0.1123], ["C", 0.1667, 0.6667, 0.1263], ["C", 0.3333, 0.0, 0.1263], ["C", 0.1667, 0.1667, 0.1263], ["C", 0.3333, 0.5, 0.1263], ["C", 0.5, 0.8333, 0.1263], ["C", 0.5, 0.3333, 0.1263], ["C", 0.6667, 0.6667, 0.1263], ["C", 0.8333, 0.0, 0.1263], ["C", 0.6667, 0.1667, 0.1263], ["C", 0.8333, 0.5, 0.1263], ["C", 0.0, 0.8333, 0.1263], ["C", 0.0, 0.3333, 0.1263], ["Si", 0.1667, 0.6667, 0.1684], ["Si", 0.3333, 0.0, 0.1684], ["Si", 0.1667, 0.1667, 0.1684], ["Si", 0.3333, 0.5, 0.1684], ["Si", 0.5, 0.8333, 0.1684], ["Si", 0.5, 0.3333, 0.1684], ["Si", 0.6667, 0.6667, 0.1684], ["Si", 0.8333, 0.0, 0.1684], ["Si", 0.6667, 0.1667, 0.1684], ["Si", 0.8333, 0.5, 0.1684], ["Si", 0.0, 0.8333, 0.1684], ["Si", 0.0, 0.3333, 0.1684], ["C", 1.0, 0.5, 0.1823], ["C", 0.1667, 0.8333, 0.1823], ["C", 0.0, 0.0, 0.1823], ["C", 0.1667, 0.3333, 0.1823], ["C", 0.3333, 0.6667, 0.1823], ["C", 0.3333, 0.1667, 0.1823], ["C", 0.5, 0.5, 0.1823], ["C", 0.6667, 0.8333, 0.1823], ["C", 0.5, 1.0, 0.1823], ["C", 0.6667, 0.3333, 0.1823], ["C", 0.8333, 0.6667, 0.1823], ["C", 0.8333, 0.1667, 0.1823], ["Si", 1.0, 0.5, 0.2246], ["Si", 0.1667, 0.8333, 0.2246], ["Si", 0.0, 0.0, 0.2246], ["Si", 0.1667, 0.3333, 0.2246], ["Si", 0.3333, 0.6667, 0.2246], ["Si", 0.3333, 0.1667, 0.2246], ["Si", 0.5, 0.5, 0.2246], ["Si", 0.6667, 0.8333, 0.2246], ["Si", 0.5, 1.0, 0.2246], ["Si", 0.6667, 0.3333, 0.2246], ["Si", 0.8333, 0.6667, 0.2246], ["Si", 0.8333, 0.1667, 0.2246], ["C", 0.1667, 0.6667, 0.2386], ["C", 0.3333, 0.0, 0.2386], ["C", 0.1667, 0.1667, 0.2386], ["C", 0.3333, 0.5, 0.2386], ["C", 0.5, 0.8333, 0.2386], ["C", 0.5, 0.3333, 0.2386], ["C", 0.6667, 0.6667, 0.2386], ["C", 0.8333, 0.0, 0.2386], ["C", 0.6667, 0.1667, 0.2386], ["C", 0.8333, 0.5, 0.2386], ["C", 0.0, 0.8333, 0.2386], ["C", 0.0, 0.3333, 0.2386], ["H", 0.1667, 0.6667, 0.2625], ["H", 0.3333, 0.0, 0.2625], ["H", 0.1667, 0.1667, 0.2625], ["H", 0.3333, 0.5, 0.2625], ["H", 0.5, 0.8333, 0.2625], ["H", 0.5, 0.3333, 0.2625], ["H", 0.6667, 0.6667, 0.2625], ["H", 0.8333, 0.0, 0.2625], ["H", 0.6667, 0.1667, 0.2625], ["H", 0.8333, 0.5, 0.2625], ["H", 0.0, 0.8333, 0.2625], ["H", 0.0, 0.3333, 0.2625], ["O", 0.2103, 0.0081, 0.9143], ["O", 0.841, 0.6765, 0.8345], ["O", 0.6503, 0.3212, 0.6465], ["O", 0.0188, 0.9988, 0.6492], ["Sn", 0.1739, 0.1477, 0.9377], ["O", 0.5001, 0.4983, 0.6454], ["O", 0.4323, 0.5344, 0.8048], ["O", 0.2202, 0.4151, 0.751], ["Sn", 0.5303, 0.378, 0.9408], ["Sn", 0.6778, 0.0223, 0.6736], ["Sn", 0.5418, 0.8149, 0.8719], ["O", 0.8871, 0.1991, 0.769], ["O", 0.2218, 0.1452, 0.7602], ["Hf", 0.7073, 0.8112, 0.7417], ["Sn", 0.2706, 0.5784, 0.8105], ["O", 0.7395, 0.925, 0.8953], ["O", 0.9864, 0.9803, 0.8596], ["O", 0.9934, 0.486, 0.6459], ["Sn", 0.0991, 0.5446, 0.8755], ["O", 0.2698, 0.3057, 0.8548], ["O", 0.7107, 0.9866, 0.7165], ["O", 0.6717, 0.8513, 0.9624], ["O", 0.1826, 0.4719, 0.908], ["O", 0.1575, 0.7321, 0.9014], ["Hf", 0.1031, 0.9196, 0.7541], ["O", 0.4521, 0.2133, 0.8062], ["O", 0.9357, 0.4588, 0.9062], ["O", 0.3201, 0.6833, 0.9624], ["O", 0.799, 0.1781, 0.9093], ["O", 0.4957, 0.9933, 0.9612], ["O", 0.9867, 0.4907, 0.9622], ["O", 0.9505, 0.6652, 0.7574], ["Sn", 0.3348, 0.4514, 0.8866], ["O", 0.1626, 0.3201, 0.6481], ["O", 0.1238, 0.994, 0.7029], ["O", 0.2959, 0.9698, 0.7808], ["O", 0.5082, 0.9966, 0.6493], ["O", 0.1451, 0.3137, 0.9622], ["O", 0.2353, 0.934, 0.8485], ["Sn", 0.3676, 0.5283, 0.7216], ["O", 0.3481, 0.354, 0.6994], ["O", 0.0338, 0.2031, 0.708], ["Hf", 0.3988, 0.9917, 0.8241], ["Hf", 0.8449, 0.8761, 0.8183], ["O", 0.6638, 0.1829, 0.6963], ["O", 0.9104, 0.7293, 0.8952], ["O", 0.1711, 0.6333, 0.777], ["Sn", 0.1544, 0.6341, 0.6679], ["O", 0.1522, 0.813, 0.6483], ["O", 0.8906, 0.4135, 0.7312], ["O", 0.8506, 0.0796, 0.8301], ["Sn", 0.0965, 0.897, 0.8802], ["O", 0.1612, 0.8282, 0.964], ["O", 0.8201, 0.7483, 0.7048], ["Hf", 0.7613, 0.5291, 0.7313], ["O", 0.3577, 0.3174, 0.915], ["O", 0.6711, 0.8347, 0.6495], ["O", 0.0135, 0.6565, 0.6958], ["Sn", 0.9256, 0.2853, 0.8136], ["O", 0.33, 0.669, 0.6471], ["Hf", 0.7063, 0.6222, 0.8718], ["Sn", 0.0811, 0.594, 0.7357], ["O", 0.5459, 0.6815, 0.7021], ["O", 0.5772, 0.4359, 0.8544], ["O", 0.9795, 0.3266, 0.8589], ["O", 0.6434, 0.4632, 0.694], ["O", 0.8513, 0.4178, 0.8031], ["O", 0.3878, 0.8066, 0.8067], ["Sn", 0.6765, 0.9954, 0.934], ["O", 0.5015, 0.5122, 0.9646], ["O", 0.671, 0.767, 0.8465], ["O", 0.4828, 0.8755, 0.9104], ["O", 0.8386, 0.6627, 0.9648], ["O", 0.3367, 0.1742, 0.6511], ["Sn", 0.001, 0.8291, 0.677], ["O", 0.4625, 0.7198, 0.7495], ["O", 0.723, 0.8545, 0.7848], ["O", 0.5346, 0.977, 0.8514], ["Hf", 0.7377, 0.199, 0.7387], ["O", 0.2138, 0.576, 0.7053], ["Sn", 0.1704, 0.1887, 0.679], ["O", 0.6653, 0.3373, 0.9633], ["Hf", 0.6483, 0.6378, 0.6716], ["O", 0.9439, 0.966, 0.7497], ["O", 0.8392, 0.6866, 0.6472], ["O", 0.3496, 0.1911, 0.9641], ["Hf", 0.3055, 0.8232, 0.9367], ["O", 0.0152, 0.0061, 0.9635], ["Hf", 0.0679, 0.2048, 0.7499], ["Sn", 0.4233, 0.3677, 0.8244], ["O", 0.8363, 0.1543, 0.6477], ["O", 0.0993, 0.619, 0.8344], ["Hf", 0.3823, 0.8423, 0.7618], ["O", 0.0114, 0.8515, 0.7972], ["O", 0.8333, 0.1676, 0.9636], ["O", 0.318, 0.6128, 0.8581], ["O", 0.2204, 0.817, 0.7343], ["Hf", 0.8998, 0.5996, 0.9298], ["Sn", 0.9033, 0.1109, 0.8755], ["Sn", 0.5193, 0.2515, 0.6812], ["O", 0.6934, 0.5003, 0.9128], ["Hf", 0.9832, 0.3267, 0.9331], ["O", 0.4036, 0.1354, 0.7155], ["Sn", 0.4306, 0.1728, 0.7592], ["Sn", 0.9623, 0.6359, 0.805], ["O", 0.5511, 0.0556, 0.7617], ["O", 0.6387, 0.3267, 0.7502], ["O", 0.0438, 0.1834, 0.9106], ["O", 0.5281, 0.6278, 0.8924], ["O", 0.6534, 0.6038, 0.7514], ["O", 0.1313, 0.3665, 0.8057]]}, "definitions": "The barrier for holes is the channel's valence edge less the insulator's, and that for electrons is the insulator's conduction edge less the channel's. By our own rule, the glass's valence edge passes over one filled level for every 20 anions, which in oxides usually puts it 0.2 to 0.7 eV under the highest, and with nitrogen can put it further. Its conduction edge passes over up to as many empty levels that are spread over fewer than ten atoms.", "run_times": ["r²SCAN and HSE06 on the channel's crystal (8 atoms): 8 s on 16 vCPUs (Intel Xeon).", "melt, quench and vibrations of the glass with PET-MAD, 6 runs (105 atoms): 1,326 to 1,436 s each on 4 vCPUs (Intel Xeon).", "r²SCAN relaxation of the glass in the DFT code, 6 runs (105 atoms): 171 to 917 s each on 16 vCPUs (AMD EPYC, Intel Xeon).", "levels of the glass in the DFT code, once with HSE06 and twice with dielectric-dependent PBE0, 6 runs (105 atoms): 366 to 795 s each on 16 vCPUs (AMD EPYC, Intel Xeon).", "melt and quench of the insulator on the channel with PET-MAD, 10 runs (279 atoms): 666 to 2,263 s each on 16 vCPUs (AMD EPYC, Intel Xeon).", "r²SCAN relaxation of the stack in the DFT code, 10 runs (375 atoms): 201 to 665 s each on 16 vCPUs (AMD EPYC, Intel Xeon)."]}